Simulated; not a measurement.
{"step": "Ti(N(CH3)2)2(Cp)* → Ti(N(CH3)2)(Cp)* + N(CH3)2*", "abbreviations": {"Cp": "cyclopentadienyl, C5H5"}, "face": "C54-TiSi₂(111)", "about": "Part of a network of reactions for the thermal atomic layer deposition of TiSi2 on itself. The slab was cut from the crystal at rev-vdW-DF2's lattice (a = 4.805, b = 8.267, c = 8.541 Å), and is 6.9 Å thick, with its lowest 42% of atoms held and Si outermost. In rev-vdW-DF2 it had the lowest surface energy of 26 endings of 9 low-index faces that aren't polar, each in its smallest cell, at chemical potentials midway between those of the film's equilibria with its two neighbouring solids. In rev-vdW-DF2's tests of this slab with Cl, CO and an adatom, a finer k-mesh than the energies' moved an energy of adsorption by up to 0.01 eV (1.1%), a wider cell (where the site was the same) by 0.006 eV (0.5%), and more held layers by 0.04 eV (3.5%), where the percentages are of those energies' mean size. The film is taken to be this form of the crystal, though it may grow in another, or be amorphous.", "method": "Plane-wave PAW DFT in our DFT code. rev-vdW-DF2 made the structures and vibrations, from starts that learned potentials proposed, and r²SCAN+rVV10, optB88-vdW and RPBE are single points on those structures. optB88-vdW is close kin to rev-vdW-DF2, so their agreement shows little, and RPBE has no dispersion, so it binds large fragments too weakly. A star marks what is adsorbed. Each fragment is alone in its cell on a clean face, where a film that grows is crowded and rough. Energies are electronic, with no zero-point energy unless they say so. The slab is Ti32Si64, with its lowest 40 atoms held, in a cell of 1.82 nm² by 25 Å, with a dipole correction. Its k-mesh is 2×2 shifted for structures and 2×2 shifted for energies, which are extrapolated from a Gaussian smearing of 0.2 eV. Each energy had a search for lower electronic states. rev-vdW-DF2's also tested for a magnet, and the other methods have spin only where it found one. Wavenumbers are with the slab held still, so by the reduced mass the stretch of a bond to one of its atoms is too low, by up to about half where that atom is much the lighter. Reactants and products are each at their lowest found, and apart, from runs that aren't among those timed here. Atoms count as bonded within 1.22 times the sum of their covalent radii plus 0.1 Å, and hollows of different stacking aren't told apart.", "search": "The learned potential PET-MAD began 18 scans and 40 guesses with the bonds half made, and refined the lowest, which it also tried at 24 other places. Another learned potential climbed from 32 copies of the lowest tops. DFT tried 3 of the lowest paths, and a lower one may exist. Moves between sites and conformers are taken to be faster than the step. One calculator jumped between all these structures, which is the likely cause of any warning on its trajectory's energy.", "known_errors": ["Against 15 barriers of small molecules on Ru, Rh, Ir and NiAl, derived from measurements (three are those of functionals that match molecular beams, one of them RPBE), the mean absolute error was 0.41 eV (46% of the mean size) in rev-vdW-DF2, 0.50 (55%) in r²SCAN+rVV10, 0.35 (39%) in optB88-vdW and 0.16 (18%) in RPBE. On average rev-vdW-DF2 put the 7 from the gas 0.56 eV (77%) too low, the 5 splittings on the surface 0.29 eV (31%) too low and the 3 recombinations 0.28 eV (22%) too high. In rev-vdW-DF2, 29 differences between them of over 0.2 eV (0.87 on average) were 58% off, and 86% had the right sign. So rev-vdW-DF2 missed our pass mark (0.2 eV and 25%, with differences under 50% off and 85% right in sign). RPBE met it. Trends between faces are barely tested. No measured case had a halogen, a precursor or a large ligand, or was on Mo or a silicide.", "In all 26 whole reactions that were checked against tabulated enthalpies (of metal halides, carbonyls and RuO₄), all four methods put the way from the gaseous precursor to the film too far uphill, by a mean 1.6 to 1.9 eV a molecule (47% to 57% of the mean size). Their spread doesn't show this error, and how it's shared among the steps is unknown.", "A random 162 steps were searched again on PET-MAD alone, about three times as hard and from another seed. In rev-vdW-DF2 its top was over 0.1 eV lower (about 14% of a typical barrier) in 24, and that much higher in 11. Only 10 of the lower ones were converged saddles that lead to the products, and those were at most 0.5 eV lower.", "As a test of the program alone, VASP made r²SCAN+rVV10 single points on the same structures for 1099 steps of smaller fragments without spin. Its barriers differed from our DFT code's by a mean 0.004 eV (0.6% of their mean size), and by at most 0.03."], "outcome": "The top is a saddle that was converged on DFT's forces, with a negative curvature along its mode. DFT relaxations from its two sides gave the structures before and after it. Those could stop at 0.05 eV/Å, so either may be a shelf and no true minimum.", "top_above_the_reactants_eV": {"rev-vdW-DF2": 0.32, "r²SCAN+rVV10": 0.37, "optB88-vdW": 0.3, "RPBE": 0.15, "range": "0.22 eV, 77% of their mean size (0.07 eV without RPBE)"}, "reaction_energy_eV": {"rev-vdW-DF2": -0.63, "r²SCAN+rVV10": -0.66, "optB88-vdW": -0.55, "RPBE": -0.73, "range": "0.18 eV, 28% of their mean size (0.11 eV without RPBE)", "signs": "agree"}, "rates": {"about": "By transition-state theory, at kT/h over the highest in free energy of the top and the two sides, with no tunnelling, diffusion or count of equivalent paths. Where two fragments meet, a constant is per site, and is to be multiplied by both coverages. The adsorbate's atoms vibrate harmonically on a rigid slab, with imaginary modes and those under 50 cm⁻¹ raised to that, which understates the entropy of what is loosely bound.", "°C": [200, 300, 400], "forward": {"rev-vdW-DF2_zero_point_change_to_the_top_eV": -0.07, "rev-vdW-DF2_prefactor_over_the_top_at_300_°C_per_s": "2.5e+13", "log10_rate_constant_per_s": {"rev-vdW-DF2": [10.6, 11.1, 11.5], "r²SCAN+rVV10": [10.1, 10.7, 11.2], "optB88-vdW": [10.8, 11.3, 11.7], "RPBE": [12.5, 12.7, 12.8], "range": [2.4, 2.0, 1.6], "range_without_RPBE": [0.7, 0.6, 0.5]}}, "backward": {"rev-vdW-DF2_zero_point_change_to_the_top_eV": -0.04, "rev-vdW-DF2_prefactor_over_the_top_at_300_°C_per_s": "1.0e+13", "log10_rate_constant_per_s": {"rev-vdW-DF2": [3.3, 5.0, 6.2], "r²SCAN+rVV10": [2.4, 4.3, 5.6], "optB88-vdW": [4.4, 5.9, 7.0], "RPBE": [4.1, 5.7, 6.8], "range": [2.0, 1.6, 1.4], "range_without_RPBE": [2.0, 1.6, 1.4]}}}, "in_rev-vdW-DF2": {"apart": {"Ti(N(CH3)2)2(Cp)*": "Ti to 3 Si and 1 Ti; N to 1 Si (×2)", "Ti(N(CH3)2)(Cp)*": "Ti to 4 Si and 1 Ti; N to 1 Si", "N(CH3)2*": "N to 1 Si and 1 Ti"}, "along_the_path": {"before": {"eV_against_the_top_on_the_structures_mesh": -0.31, "parting_Ti1–N15_Å": 2.3, "bonded": "Ti to 3 Si and 1 Ti; N to 1 Si (×2)"}, "top": {"eV_against_the_top_on_the_structures_mesh": 0.0, "parting_Ti1–N15_Å": 3.64, "bonded": "Ti to 3 Si and 1 Ti; N to 1 Si (×2)"}, "after": {"eV_against_the_top_on_the_structures_mesh": -0.2, "parting_Ti1–N15_Å": 4.16, "bonded": "Ti to 3 Si and 1 Ti; N to 1 Si; N to 1 Si and 1 Ti"}}, "at_the_top": {"bonds_to_the_slab_Å": {"Ti1–Si(s)": [2.54, 2.76, 3.09], "Ti1–Ti(s)": [2.69], "N6–Si(s)": [1.95], "N15–Si(s)": [1.78]}, "own_bonds_Å": {"Ti1–N6": 2.1, "C2–N6": 1.48, "N6–C7": 1.47, "C11–N15": 1.45, "N15–C16": 1.46, "Ti1–C20": 2.39, "Ti1–C22": 2.35, "C20–C22": 1.42, "Ti1–C24": 2.36, "C22–C24": 1.42, "Ti1–C26": 2.39, "C24–C26": 1.42, "Ti1–C28": 2.4, "C20–C28": 1.42, "C26–C28": 1.42}, "bader_charge_e": -0.52, "bader_charges_e": {"Ti1": 1.35, "C2": 0.27, "N6": -1.33, "C7": 0.31, "C11": 0.34, "N15": -1.41, "C16": 0.34, "C20": -0.13, "C22": -0.14, "C24": -0.16, "C26": -0.15, "C28": -0.14}, "work_function_eV": {"clean": 4.68, "with_it": 3.88}, "d_band_centre_of_the_bonded_atoms_when_clean_eV": 1.13, "largest_move_of_a_slab_atom_Å": 0.52, "wavenumbers_cm-1": "52i 68 72 81 91 97 116 121 129 155 174 182 213 231 242 247 257 267 274 278 284 309 322 359 437 480 501 590 591 761 789 801 825 830 870 884 890 929 1007 1009 1017 1040 1052 1055 1056 1065 1104 1108 1121 1123 1153 1201 1233 1247 1356 1360 1375 1387 1402 1406 1411 1414 1421 1422 1424 1427 1432 1438 1442 1457 2863 2871 2885 2906 2907 2914 2942 2968 2975 2988 3001 3017 3114 3129 3139 3142 3153", "structure_Å": "Ti1 0.00 0.00 1.59; C2 -1.76 2.11 2.37; H3 -2.16 3.14 2.32; H4 -2.45 1.46 1.82; H5 -1.72 1.81 3.43; N6 -0.41 2.06 1.78; C7 0.48 3.01 2.46; H8 0.10 4.04 2.35; H9 0.55 2.78 3.54; H10 1.49 2.97 2.02; C11 -2.80 -3.00 2.37; H12 -1.99 -3.42 1.76; H13 -3.65 -3.71 2.34; H14 -2.46 -2.94 3.42; N15 -3.20 -1.70 1.87; C16 -4.22 -1.06 2.69; H17 -4.58 -0.13 2.22; H18 -3.81 -0.80 3.69; H19 -5.09 -1.72 2.84; C20 1.76 -0.14 3.19; H21 2.60 0.56 3.17; C22 0.53 0.02 3.88; H23 0.26 0.87 4.51; C24 -0.27 -1.13 3.64; H25 -1.27 -1.30 4.04; C26 0.47 -2.00 2.80; H27 0.14 -2.97 2.43; C28 1.72 -1.39 2.52; H29 2.50 -1.80 1.89; Ti(s) -0.45 -0.42 -1.03; Si(s) -0.31 2.10 -0.17; Si(s) -2.63 -1.03 0.32; Si(s) 1.82 0.75 -0.01"}}, "notes": ["Whatever has over nine atoms other than H is in a wider cell than the rest. Each energy is taken against its own cell's clean slab."], "run_times": ["a search for a fragment's poses with the learned potential PET-MAD (125 atoms): 1,632 s on 16 vCPUs (AMD EPYC).", "a search for a step's saddles with the learned potential PET-MAD (125 atoms): 839 s on 16 vCPUs (AMD EPYC).", "rev-vdW-DF2 search for a saddle and its ends in our DFT code, with the learned potential PET-MAD choosing the steps (125 atoms): 1,140 s on 16 vCPUs (AMD EPYC).", "rev-vdW-DF2 relaxation of a slab in our DFT code (96 atoms): 48 s on 16 vCPUs (AMD EPYC).", "rev-vdW-DF2 single point on a slab in our DFT code, with a search for lower electronic states, 3 runs (96 to 125 atoms): 31 to 309 s each on 16 vCPUs (AMD EPYC).", "r²SCAN+rVV10 single point on a slab in our DFT code, with a search for lower electronic states, 2 runs (96 to 125 atoms): 117 to 133 s each on 16 vCPUs (AMD EPYC).", "optB88-vdW single point on a slab in our DFT code, with a search for lower electronic states, 2 runs (96 to 125 atoms): 30 to 45 s each on 16 vCPUs (AMD EPYC).", "RPBE single point on a slab in our DFT code, with a search for lower electronic states, 2 runs (96 to 125 atoms): 22 to 26 s each on 16 vCPUs (AMD EPYC).", "searches for saddles and their ends with a learned potential, and not DFT (125 atoms): 25 s on one shared H100.", "rev-vdW-DF2 force constants of an adsorbate by finite differences in our DFT code, 5 runs (125 atoms): 632 to 1,078 s each on 16 vCPUs (AMD EPYC)."]}